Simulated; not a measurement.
{"formula": "Ba2ZnGa", "space_group": "R3m", "property": "magnetic ground state among collinear orders", "method": {"name": "r²SCAN+rVV10", "program": "dft", "known_error": "On metals with no moment on V to Ni or in an f shell in our tests, it told rightly whether a magnet has a net moment or is an antiferromagnet in 4 of 7, gave moments to 7 of 18 that have no magnetic order, and made weak magnets' moments several times too large. Its competing phases and elements may have used any of our builds. Put on one zero, their energies agreed within 0.13 meV per atom in nine of ten, but about one magnetic run in fifty ended in another state."}, "notes": ["The moments are spins alone, and a site's is that within a sphere whose radius is about 0.4 of its atom's shortest bond.", "A label such as Ba1 counts that element's sites, in the structure's order."], "caution": "Some of these results are doubtful; see the notes after them.", "values": {"magnetic_order": "antiferromagnetic", "kind_of_order_is_decided_in_this_method": true, "net_moment_μB_per_formula_unit": 0.0, "site_moments_μB": {"Ba1": [0.03, -0.03], "Ba2": [0.02, -0.02], "Ga": [0.01, -0.01]}, "list_of_orders": [{"order": "spins opposed in none of the Ba1–Ba2 pairs at 4.45 Å and 2/3 of the Ba1–Ba1 pairs at 4.54 Å", "energy_meV_per_magnetic_atom": -11.7}, {"order": "the ground state's order (spins opposed in all of the Ba1–Ba2 pairs at 4.45 Å and 2/3 of the Ba1–Ba1 pairs at 4.54 Å)", "energy_meV_per_magnetic_atom": -9.8}, {"order": "parallel spins", "energy_meV_per_magnetic_atom": 0}]}, "structure": {"cell": {"a": 4.555, "c": 26.052}, "sites": [["Ba", "3a", 0, 0, 0], ["Ba", "3a", 0, 0, 0.169], ["Zn", "3a", 0, 0, 0.4179], ["Ga", "3a", 0, 0, 0.7517]], "relaxed_in": "r²SCAN+rVV10", "starting_structure": "a calculated one from the Alexandria database"}, "ground_state": {"method": "r²SCAN+rVV10", "program": "dft", "energy_above_hull_meV_per_atom": 16}, "notes_on_the_results": {"notes": ["By their coarse meshes of k-points, the list's energies can be several meV off.", "Another structure of this formula, one from Alexandria in space group P2_1/m, lies 10 meV per atom below the crystal.", "Spins are opposed in all of the Ba1–Ba2 pairs at 4.40 Å and in 2/3 of the Ba1–Ba1 pairs at 4.55 Å. Each spin is spread over several atoms or lies between them. The spin density's absolute value adds up to 0.70 μB per formula unit, and the moments within atomic spheres, without their signs, to 0.06. The state that counts as parallel spins has a net moment of 0.96 μB per formula unit. DFT often gives a metal weak moments that the real one lacks, so this one's may not be real.", "This is the lowest state found from 13 collinear starts. The list's distances and energies, per Ba, are from rougher runs with fewer k-points, on the structure relaxed from parallel spins. With the two compared states relaxed and with the full k-points, this state lies 10.4 meV per Ba below parallel spins. Most of the moment lies outside the spheres of the atoms that count as magnetic, so these energies aren't couplings between those atoms' spins. The list leaves out the starts that lost their opposed spins, or that were compared only on other k-points, and some higher states. With the full k-points, the start that is lowest in the list ends 0.1 meV per Ba above this order, before either is relaxed.", "In its magnetic order, a distortion strains the crystal by up to 1.0% and shifts atoms by up to 0.05 Å, which is averaged out in the structure that is given."]}}